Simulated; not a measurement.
{"formula": "Ba8Mg2Ag", "space_group": "C2/m", "property": "magnetic moments under pressure", "method": {"name": "r²SCAN, from cells of slightly less and more volume with the shape and atoms relaxed, at 0 K", "program": "dft", "known_error": "In our tests of r²SCAN on three strongly magnetic metals, the net moment's fall with pressure was within 12% of the measured one in two of them, but three times too small in YFe₂, and in 29 crystals whose d ln m/d ln V was 1 or more, another meta-GGA found no magnetic order in half, and typically differed by a factor of two in the rest."}, "notes": ["The remaining notes are on the crystal's structure and ground state.", "r²SCAN can give a metal moments that are too large, or that the real one lacks, and can choose the wrong order."], "caution": "The crystal's structure or ground state is in some doubt; see the notes after the results.", "structure": {"cell": {"a": 22.005, "b": 6.227, "c": 8.287, "beta": 106.89}, "sites": [["Ba", "4i", 0.0924, 0, 0.4214], ["Ba", "4i", 0.1498, 0, 0.9531], ["Ba", "4i", 0.2908, 0, 0.7064], ["Ba", "4i", 0.4768, 0, 0.2083], ["Mg", "4i", 0.3159, 0, 0.2784], ["Ag", "2a", 0, 0, 0]], "relaxed_in": "r²SCAN", "starting_structure": "a calculated one from the Alexandria database"}, "values": {"log_moment_slope_with_log_volume": 0.71, "hydrostatic_bulk_modulus_GPa": 11.8}, "ground_state": {"method": "r²SCAN", "program": "dft", "energy_above_hull_meV_per_atom": 31, "magnetic_order": "ferromagnetic", "kind_of_order_is_decided_in_this_method": false}, "notes_on_the_results": {"notes": ["With 2% less and more volume (steps of 0.02 in ln V), and the shape and atoms relaxed, in the same magnetic order, the pressure changes by +0.24 and −0.23 GPa, which is a bulk modulus of 11.8 GPa. Each 1% of volume changes a by 0.36%, b by 0.31% and c by 0.28%, and the angles too.", "The integral of the spin density's size, which is 0.38 μB per atom, changes by −1.55% when squeezed and by +1.29% when stretched, so d ln m/d ln V is 0.71. The net moment changes by +0.011 and −0.014 μB per formula unit.", "The remaining notes are on the crystal's structure and ground state.", "The magnetic order is undecided, since a rougher run with opposed spins, which are slight within the atomic spheres, ended near or below parallel spins and wasn't followed up."]}, "run_times": {"this_property": ["r²SCAN relaxation in a fixed cell, 7 runs (11 atoms, 200 k-points, spin-polarised): from 85 s (2 steps) to 3.4 min (3 steps) on 16 vCPUs, summing to 17 min."]}}